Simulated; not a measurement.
{"formula": "Mg3Pt4In", "space_group": "I4/mmm", "property": "electric field gradients and quadrupole couplings", "method": {"name": "r²SCAN", "program": "dft", "known_error": "These runs use's own PAW data, which differ from the ground state's."}, "notes": ["The gradients are for atoms at rest. Vzz is the tensor's principal value of largest size. A coupling is the size of eQVzz/h, for the isotope's tabulated quadrupole moment Q (Stone, IAEA, INDC(NDS)-0833, 2021). A site's number counts its element's sites in the structure's order.", "Spin–orbit coupling is left out, which can move the gradients at and beside Pt and In. In our tests it moved some heavy elements' by next to nothing, and Bi's in Bi₂Se₃ by over half.", "We haven't compared a gradient at Pt with measurement, so the known error doesn't cover it."], "caution": "Some of these results are doubtful; see the notes after them.", "values": {"sites": {"Mg1": {"Vzz_1e21_V_per_m2": -0.93, "asymmetry": 0.0, "isotope": "25Mg", "quadrupole_coupling_size_MHz": 4.49, "highest_NQR_line_MHz": 1.35}, "Mg2": {"Vzz_1e21_V_per_m2": -0.45, "asymmetry": 0.0, "isotope": "25Mg", "quadrupole_coupling_size_MHz": 2.15, "highest_NQR_line_MHz": 0.645}, "Pt": {"Vzz_1e21_V_per_m2": 16.9, "asymmetry": 0.12, "Vzz_axis": "along c"}, "In": {"Vzz_1e21_V_per_m2": -3.49, "asymmetry": 0.0, "isotope": "115In", "quadrupole_coupling_size_MHz": 65.2, "highest_NQR_line_MHz": 10.9}}}, "structure": {"cell": {"a": 4.193, "c": 14.54}, "sites": [["Mg", "2a", 0, 0, 0], ["Mg", "4e", 0, 0, 0.2491], ["Pt", "8g", 0, 0.5, 0.1275], ["In", "2b", 0, 0, 0.5]], "relaxed_in": "r²SCAN", "starting_structure": "a calculated one from the Alexandria database"}, "ground_state": {"method": "r²SCAN", "program": "dft", "energy_above_hull_meV_per_atom": 3, "magnetic_order": "none"}, "notes_on_the_results": {"notes": ["By Löwdin's projections in the DFT code, Pt's d orbitals hold 9.30 electrons, and dxy + dx²−y² − (dxz + dyz)/2 − dz² is −0.07, with z along the axis of Vzz. These counts move charge from anions to cations, so they compare only between sites with like neighbours, and to about 0.03 electron. A positive imbalance makes Vzz more positive, but uneven p orbitals, which aren't counted, often outweigh it.", "The gradient at Pt is what is left of large parts that cancel.", "At Mg1, Mg2 and In, a coarser mesh of k-points may change the gradient by up to a quarter, or by 0.04 × 10²¹ V/m² where it is small."]}, "run_times": {"this_property": ["r²SCAN single point with electric field gradients (8 atoms, 3,087 k-points): 68 s on 4 vCPUs (Intel Xeon).", "r²SCAN single point with electric field gradients on a coarser k-mesh as a check (8 atoms, 1,728 k-points): 50 s on 4 vCPUs (Intel Xeon).", "r²SCAN single point (8 atoms, 800 k-points): 12 s on 4 vCPUs (AMD EPYC).", "Together these used 8.7 vCPU-minutes."]}}